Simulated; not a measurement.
{"formula": "Nb4MoRu", "space_group": "P4/mmm", "property": "Bader charges", "method": {"name": "r²SCAN, with Bader's analysis of the density", "program": "our DFT code", "known_error": "In our tests on over 100 crystals, our DFT code's and VASP's mean charges of an element differed by 0.01 e in the median, and by about 0.3 e at most, in perchlorates, where our DFT code's match a calculation with all the electrons."}, "notes": ["Sites are numbered by element in the order of the structure's list, and are given only where an element's atoms differ by 0.05 e or more.", "A Bader charge is not an oxidation state: in a salt it's usually smaller, and in an alloy it also counts how the atoms share the space.", "Our own script averages the atoms' charges, and gives any maximum of the density on a bond between two like atoms of a non-metal or metalloid to those atoms.", "Electrons between the atoms, as in an electride, count as an atom's unless the density has a maximum there."], "values": {"mean_charges_e": {"Nb": 0.46, "Mo": -0.59, "Ru": -1.24}, "charges_of_unlike_sites_e": {"Nb1": 0.56, "Nb2": 0.35}, "mean_basin_volumes_Å3": {"Nb": 15.8, "Mo": 18.2, "Ru": 19.5}}, "structure": {"cell": {"a": 3.213, "c": 9.777}, "sites": [["Nb", "2g", 0, 0, 0.3389], ["Nb", "2h", 0.5, 0.5, 0.163], ["Mo", "1a", 0, 0, 0], ["Ru", "1d", 0.5, 0.5, 0.5]], "relaxed_in": "r²SCAN", "starting_structure": "a calculated one from the Alexandria database"}, "ground_state": {"method": "r²SCAN", "program": "our DFT code", "energy_above_hull_meV_per_atom": 13, "magnetic_order": "none"}, "run_times": {"this_property": ["Our DFT code, r²SCAN single point with Bader charges (6 atoms, 864 k-points): 20 s on 4 vCPUs (AMD EPYC)."]}}